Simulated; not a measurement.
{"title": "Infrared bands before and after a step. Ligand exchange on a hydrogen-ended face, on Ge(111), with one H on each top Ge atom: HfCl₄ binds at Ge–H and loses Cl as HCl", "sort": "ligand exchange on a hydrogen-ended face", "process": "Steps of this sort occur in a precursor's half-cycle of atomic layer deposition. These molecules and this surface are one of many combinations that were calculated for comparison, and need not be a working process.", "equation": "Ge–H* + HfCl₄ → Ge–HfCl₃* + HCl", "notation": "A star marks what is bound to the surface.", "surface": "Ge(111), with one H on each top Ge atom", "molecules": ["HfCl₄, hafnium tetrachloride", "HCl, hydrogen chloride"], "series": [{"series": "on several surfaces: HfCl₄ binds at X–H and loses Cl as HCl", "what_changes": "the surface", "here": "Ge(111), with one H on each top Ge atom"}, {"series": "on Ge(111), with one H on each top Ge atom: MCl₄ binds at Ge–H and loses Cl as HCl", "what_changes": "the central atom M", "here": "Hf"}, {"series": "on Ge(111), with one H on each top Ge atom: HfL₄ binds at Ge–H and loses L as HL", "what_changes": "the ligand L", "here": "Cl"}], "method": {"structures": "The slab was cut from the bulk crystal, with 3 bilayers and an H-capped back. The lowest bilayer and its H are held. The cell has r²SCAN+rVV10's own lattice constants. A learned potential (or in a few steps a rule) proposed the step's product, and r²SCAN+rVV10 in our DFT code relaxed it and the surface before the step. Lower forms may exist. The periodic cell is 12.00 by 12.00 Å at 120°, with about 10 Å of vacuum along z. For this record each method relaxed all but the 27 held atoms again, in that same cell, by our quasi-Newton optimiser on VASP's forces, to 0.015 eV/Å unless a doubt says otherwise.", "dft": "Plane-wave PAW DFT in VASP 6.6.1, with a cutoff of 520 eV, a 2×2 mesh of k-points shifted from Γ by 0.5 and 0.5 of a step, Gaussian smearing of 0.01 eV, a dipole correction, and no spin unless a note says so. The slab's Ge has no semicore shells, but for some or all of the atoms that move. A value is r²SCAN+rVV10's unless it names another method.", "vibrations": "Each method's force constants are from central differences of its forces, at ±0.03 Å, or ±0.015 Å for an H on C, N, O, F or another H. Only the atoms whose positions are listed move: the added and the reacting groups, some other groups whose bond to H the step stretches, shortens or turns, and some of the atoms that hold them. The others are held in place, and atoms that a translation of the slab relates share their constants.", "bands": "A band gathers nearby modes with one assignment, and gives their summed intensity and their mean wavenumber, weighted by the intensities of r²SCAN+rVV10's modes. Another method's modes, and those with every moving H replaced by D, are matched by overlap, and left out where that is poor. Modes under 300 cm⁻¹ aren't given, nor the slab's own, nor most that are dark because like groups move out of phase. A band's coupling is the kinetic energy that the held neighbours would have as free masses, as a share of its own. It's stated from 4%, where the band is less sure, and the band is left out from 8%, or from 30% for a ligand's own motion. Some that are given still lie among the slab's own phonons, and would mix with them.", "assignments": "Our code makes the assignments, by each bond's share of the potential energy and the bends' kinetic energies. Shares are rough for bends, and for bonds in a ring or a bridge, so a name with a share under half is unsure too. “On” lists a group's bonded neighbours, and a dash says nothing of a bond's order. Symmetric and antisymmetric compare a bridge's bonds to like atoms, and otherwise the like bonds of the atom that is named first. A force constant is the Cartesian one between the bond's two atoms, along the bond, and not a valence one.", "intensities": "An intensity is the usual double-harmonic one, per mole of cells, for only the named directions of the field. The normal one is from the slope of the whole cell's dipole, so it includes the slab's screening, and is that for a field in the vacuum. That slope is found from the forces in fields of ±0.1 V/Å. No in-plane one is given for a structure with spin, a gap under 0.5 eV or Born charges that failed our checks, where a band that looks weak may be strong for a field along the surface.", "anharmonicity": "“With anharmonicity” is an estimate for stretches of H, which takes each bond as a Morse oscillator whose exponent is from DFT's forces at ±0.06 Å, with one exponent for all of a carbon's H. It's rough for hydrogen-bonded groups."}, "known_errors": ["Against 31 measured bands of groups on semiconductors, r²SCAN+rVV10's wavenumbers (with anharmonicity for stretches of H, and otherwise harmonic) are a median 0.6% off, or 12 cm⁻¹, with 12 too high. 30 are within 6%, and the worst is 7% off. Of 23 differences of 20 cm⁻¹ or more between like bands, 23 have the right sign, and their median error is 30%. That passed our marks, which were a median of 2.5%, nine in ten within 6%, four signs in five, and differences to 50%.", "Intensities weren't checked on surfaces. In 21 measured bands of 8 small gases, r²SCAN+rVV10's are a median 18% off, and lie between 0.7 and 1.6 times the measured ones, which are themselves unsure by 10 to 20%.", "On 10 structures, letting one more shell of atoms move moved the bands above 1200 cm⁻¹ by a median of under 0.1% (at most 0.9%), and moved or split the lower ones by a median 0.7% (at most 7.4%). The former's intensities of over 10 km/mol changed by a median of under 1% (at most 87%).", "On 10 structures, a cutoff of 800 eV with finer grids (or on a metal a finer k-mesh and semicore shells) moved the bands above 1200 cm⁻¹ by a median 0.4% (at most 0.9%), and moved or split the lower ones by a median 0.2% (at most 2.1%). The former's intensities of over 10 km/mol changed by a median 3% (at most 25%).", "Wavenumbers are unscaled, and are for this one structure at rest, with its periodic images moving in phase. Overtones, Fermi resonances, line widths, temperature, other conformers and sites, and coupling to groups that are held are all left out."], "before_the_step": {"moving_atoms": "GeH", "modes_given": "3 of 6", "bands": [{"assignment": "Ge–H stretch of GeH on three Ge", "at": "Ge49", "modes": 1, "harmonic_per_cm": {"r²SCAN+rVV10": 2042, "rev-vdW-DF2": 1952, "PBEsol": 1985}, "with_anharmonicity_per_cm": 1960, "harmonic_with_D_per_cm": 1454, "bond_Å": {"r²SCAN+rVV10": 1.545, "rev-vdW-DF2": 1.56, "PBEsol": 1.553}, "force_constant_eV_per_Å2": 14.8}, {"assignment": "bend of GeH on three Ge", "at": "Ge49", "modes": 2, "harmonic_per_cm": {"r²SCAN+rVV10": 562, "rev-vdW-DF2": 533, "PBEsol": 540}, "harmonic_with_D_per_cm": 401, "normal_intensity_km_per_mol": {"r²SCAN+rVV10": 0.0, "rev-vdW-DF2": 0.0, "PBEsol": 0.0}}], "agreement": "rev-vdW-DF2's wavenumbers lie a mean 4.8% below r²SCAN+rVV10's. PBEsol's wavenumbers lie a mean 3.4% below r²SCAN+rVV10's.", "positions_Å": "Ge49 -3.99 6.93 13.60; H67 -3.99 6.92 15.14"}, "after_the_step": {"moving_atoms": "HfGeCl₃", "modes_given": "3 of 15", "bands": [{"assignment": "antisymmetric Hf–Cl stretch of Cl on Hf", "at": "Cl74 Cl76 Cl77", "modes": 2, "harmonic_per_cm": {"r²SCAN+rVV10": 397, "rev-vdW-DF2": 387, "PBEsol": 394}, "normal_intensity_km_per_mol": {"r²SCAN+rVV10": 0.0, "rev-vdW-DF2": 0.0, "PBEsol": 0.0}, "bond_Å": {"r²SCAN+rVV10": 2.299, "rev-vdW-DF2": 2.308, "PBEsol": 2.294}, "force_constant_eV_per_Å2": 16.3}, {"assignment": "symmetric Hf–Cl stretch of Cl on Hf", "at": "Cl74 Cl76 Cl77", "modes": 1, "harmonic_per_cm": {"r²SCAN+rVV10": 385, "rev-vdW-DF2": 373, "PBEsol": 380}, "bond_Å": {"r²SCAN+rVV10": 2.299, "rev-vdW-DF2": 2.308, "PBEsol": 2.294}, "force_constant_eV_per_Å2": 16.3}], "agreement": "rev-vdW-DF2's wavenumbers lie a mean 2.8% below r²SCAN+rVV10's. PBEsol's wavenumbers lie a mean 1.0% below r²SCAN+rVV10's.", "positions_Å": "Ge49 -4.00 6.93 13.72; Hf73 -3.99 6.92 16.40; Cl74 -5.90 5.82 17.05; Cl76 -4.00 9.13 17.05; Cl77 -2.08 5.82 17.05"}, "difference_spectrum": {"about": "r²SCAN+rVV10's harmonic spectrum of the moving groups alone, after the step less before, for a field along the normal, with Gaussian lines 20 cm⁻¹ wide at half height. These are its largest peaks above 950 cm⁻¹ that come from the bands given, each as the km/mol of one line of the same height. A band that only shifts makes a loss beside a gain, though one of the two can be too low or too weak to be listed. Gases aren't included. Nor are any groups that were held, whose intensities can change by as much or more, as an adsorbate screens or turns them.", "peaks": [{"per_cm": 2042, "mostly": "Ge–H stretch of GeH on three Ge"}], "held_groups": "By PBEsol's forces in fields of ±0.1 V/Å, and with each bond as a local mode, the held bonds' stretches' summed normal intensity goes from 187 to 100 km/mol for 8 Ge–H."}, "run_times": ["r²SCAN+rVV10 relaxation in VASP, after a rough warm-up in PBEsol, 2 runs (72 to 75 atoms): 588 to 879 s each on 32 vCPUs (AMD EPYC).", "r²SCAN+rVV10 force constants and dipole derivatives by finite differences in VASP, after a rough warm-up in PBEsol, 3 runs (72 to 75 atoms): 1,542 to 5,744 s each on 32 vCPUs (AMD EPYC).", "r²SCAN+rVV10 forces in two fields along the normal in VASP, after a rough warm-up in PBEsol, 2 runs (72 to 75 atoms): 734 to 992 s each on 32 vCPUs (AMD EPYC).", "rev-vdW-DF2 relaxation in VASP, after a rough warm-up in PBEsol, 2 runs (72 to 75 atoms): 747 to 956 s each on 16 vCPUs (AMD EPYC, Intel Xeon).", "rev-vdW-DF2 force constants and dipole derivatives by finite differences in VASP, after a rough warm-up in PBEsol, 2 runs (72 to 75 atoms): 2,705 to 8,012 s each on 16 vCPUs (AMD EPYC).", "rev-vdW-DF2 forces in two fields along the normal in VASP, after a rough warm-up in PBEsol, 2 runs (72 to 75 atoms): 599 to 699 s each on 16 vCPUs (AMD EPYC).", "PBEsol relaxation in VASP, after a rough warm-up in PBEsol, 2 runs (72 to 75 atoms): 604 to 888 s each on 16 vCPUs (AMD EPYC).", "PBEsol force constants and dipole derivatives by finite differences in VASP, after a rough warm-up in PBEsol, 2 runs (72 to 75 atoms): 973 to 4,479 s each on 16 vCPUs (AMD EPYC).", "PBEsol Born charges by perturbation theory in VASP, after a rough warm-up in PBEsol, 2 runs (72 to 75 atoms): 2,087 to 2,911 s each on 16 vCPUs (AMD EPYC, Intel Xeon).", "PBEsol forces in two fields along the normal in VASP, after a rough warm-up in PBEsol, 2 runs (72 to 75 atoms): 442 to 858 s each on 16 vCPUs (AMD EPYC, Intel Xeon)."]}